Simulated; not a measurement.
{"property": "binding energies and charge levels of a defect pair", "host": "β-Ga₂O₃", "formula": "Ga2O3", "space_group": "C2/m", "defect": "Hf on a site of Ga next to Li on a site of Ga", "symbol": "Hf_Ga–Li_Ga", "method": "The defects' values and the gaps are calculated by DFT, and not measured. The main ones are the hybrid HSE06's, with PBE0's and r²SCAN's beside them where those were obtained. The program is the DFT code (and for some runs version 0.2.0), a plane-wave PAW code, at 420 eV, with one mean-value k-point in each supercell. In every functional the cell is held at r²SCAN's lattice, and the host's sites and the distances between them are r²SCAN's. At each charge r²SCAN relaxed many starts in the small cell (sites, bonds made or broken, spins and random moves), and the best of those in the main cell. HSE06 then relaxed the best few at the charges that might be stable, with further starts where a carrier might settle on one atom. PBE0, whose gap is wider, relaxed HSE06's lowest states again. Charged cells have Kumagai and Oba's correction (Phys. Rev. B 89, 195205), by our own code, with the static permittivity. Band edges are the perfect crystal's in the same functional, a hybrid's from a coarse mesh plus r²SCAN's change to a fine one, and they aren't shifted to the measured gap. As a check of the size, r²SCAN's lowest structures were relaxed again in the large cell. There is no spin–orbit coupling, dispersion term or vibrational energy. Each run's spin is collinear and fixed. Open shells with no net spin were tried only on dangling bonds in a covalent crystal, or where some moments had turned over by themselves. Holes on separate anions were mostly tried only with parallel spins, so their net spin is undecided.", "known_error": "Against 60 measured levels of pairs, most of them in Si and none a deep one in an oxide, this method's HSE06 missed by 0.09 eV on average and by at most 0.42, so close levels or spins may be in the wrong order, and 14 of the 60 came out metastable or at or beyond a band's edge. Against 18 measured binding energies HSE06 missed by 0.21 eV on average and by at most 0.74, nearly always binding too strongly. Other functionals' values weren't checked against measurements. Levels in wide-gap oxides and nitrides are probably less sure, since they move with the share of exact exchange. The large cell moved about 95% of r²SCAN's levels and bindings by 0.09 eV or less, though it tends to move a layered host's further. Searching 61 defects again, with three times the random moves, found a lower state in HSE06 for 5 of them, by 0.2 to 0.5 eV, and at 7 of 183 stable charges.", "definitions": "The two parts are nearest neighbours of their kinds of site, and an interstitial lies beside its partner or on an atom beside it. A binding energy is the separate parts' energy less the pair's, so it's positive where they attract. At a fixed charge the parts share it in the cheapest way that their counted states allow, which may leave a hole (h⁺) or an electron (e⁻) to the crystal. At a given Fermi level each has its own stable charge, and electrons come and go at that level. A neutral defect is the lowest of its neutral state and its charged ones with their carriers given to the crystal, at the band's edge or self-trapped. Each charge has the lowest sites, shape and spin that were found for it, so a level may join states on unlike sites. Levels are thermodynamic. Stable charges, structures and unlabelled values are HSE06's. A level at or just beyond an edge is of a localised state, and may lie inside the real gap, above all where HSE06's is too narrow. Another functional's values are for the same charges, from its own valence band, and may lie outside its own gap. They're left out where no such state was obtained in it, or its lowest isn't counted. A state isn't counted if a carrier has over 30% of its weight spread on the far half of the atoms, so shallow, hydrogen-like levels are missing, and such a donor or acceptor shows as charged across the gap. Nor is one in which the host breaks down at an extreme charge, by joining its anions with more holes than the parts bring or by further atoms leaving their sites, though most that have a milder charge's shape do count, as do most pairs with v_O at +2. Such states weren't searched in full. A state's energy is its cell's less the perfect cell's, with its electrons exchanged at the valence band's top and no reservoir for its atoms. Its nearest atoms are in Å from its middle. An atom's moment is the spin in its share of the cell, which can be a neighbour's dangling bond's. A small v is a vacancy.", "notes_with_values_in_HSE06_unless_they_name_another_method": ["Some of these results are doubtful; see the notes after them."], "band_gap_eV": {"HSE06": 4.18, "PBE0": 4.9, "r2SCAN": 3.03}, "binding_energies": {"at_fixed_charge": [{"reaction": "Hf_Ga(+1) + Li_Ga(+1) → Hf_Ga–Li_Ga(+2)", "binding_eV": {"HSE06": -0.17, "PBE0": -0.17, "r2SCAN": -0.19, "r2SCAN_in_the_large_cell": -0.19}}, {"reaction": "Hf_Ga(+1) + Li_Ga(0) → Hf_Ga–Li_Ga(+1)", "binding_eV": {"HSE06": 0.22, "PBE0": 0.22, "r2SCAN": 0.16, "r2SCAN_in_the_large_cell": 0.16}}, {"reaction": "Hf_Ga(+1) + Li_Ga(-1) → Hf_Ga–Li_Ga(0)", "binding_eV": {"HSE06": 0.71, "PBE0": 0.71, "r2SCAN": 0.76, "r2SCAN_in_the_large_cell": 0.76}}, {"reaction": "Hf_Ga(+1) + Li_Ga(-2) → Hf_Ga–Li_Ga(-1)", "binding_eV": {"HSE06": 1.17, "PBE0": 1.17, "r2SCAN": 1.17, "r2SCAN_in_the_large_cell": 1.16}}], "by_fermi_level_in_HSE06": [{"fermi_level": "the host's own trapped hole's", "reaction": "Hf_Ga(+1) + Li_Ga(+1) → Hf_Ga–Li_Ga(+2)", "doubt": "Undecided, since in HSE06 it would move by -0.8 eV with the rearranged states that aren't counted.", "binding_eV": {"HSE06": -0.17}}, {"fermi_level": "mid-gap", "reaction": "Hf_Ga(+1) + Li_Ga(-2) → Hf_Ga–Li_Ga(-1)", "binding_eV": {"HSE06": 1.17}}, {"fermi_level": "the conduction band's bottom", "reaction": "Hf_Ga(+1) + Li_Ga(-2) → Hf_Ga–Li_Ga(-1)", "binding_eV": {"HSE06": 1.17}}], "between_neutral_defects_in_HSE06": {"binding_eV": {"HSE06": 3.55}, "with_their_carriers_in_the_crystal": ["Hf_Ga(+1)"]}}, "stable_charges_in_HSE06": [2, 1, 0, -1], "charge_transition_levels": [{"transition": "(+2/+1)", "above_valence_band_eV": {"HSE06": 0.66, "PBE0": 1.05, "r2SCAN": -0.11, "r2SCAN_in_the_large_cell": -0.09}, "below_conduction_band_in_HSE06_eV": 3.52}, {"transition": "(+1/0)", "above_valence_band_eV": {"HSE06": 0.85, "PBE0": 1.24, "r2SCAN": 0.01, "r2SCAN_in_the_large_cell": 0.02}, "below_conduction_band_in_HSE06_eV": 3.33}, {"transition": "(0/-1)", "above_valence_band_eV": {"HSE06": 1.15, "PBE0": 1.54, "r2SCAN": 0.43, "r2SCAN_in_the_large_cell": 0.45}, "below_conduction_band_in_HSE06_eV": 3.03}], "parts_alone": {"Hf_Ga": {"stable_charges_in_HSE06": [1], "charge_transition_levels": []}, "Li_Ga": {"stable_charges_in_HSE06": [1, 0, -1, -2], "charge_transition_levels": [{"transition": "(+1/0)", "above_valence_band_eV": {"HSE06": 1.05, "PBE0": 1.44, "r2SCAN": 0.24, "r2SCAN_in_the_large_cell": 0.26}, "below_conduction_band_in_HSE06_eV": 3.13}, {"transition": "(0/-1)", "above_valence_band_eV": {"HSE06": 1.34, "PBE0": 1.73, "r2SCAN": 0.61, "r2SCAN_in_the_large_cell": 0.62}, "below_conduction_band_in_HSE06_eV": 2.84}, {"transition": "(-1/-2)", "above_valence_band_eV": {"HSE06": 1.61, "PBE0": 2.0, "r2SCAN": 0.84, "r2SCAN_in_the_large_cell": 0.84}, "below_conduction_band_in_HSE06_eV": 2.57}]}}, "states": [{"method": "HSE06", "charge": 2, "stable_for_fermi_levels_eV": [0.0, 0.66], "net_spin_μB": 3, "structure": "One Hf lies on a 6-fold site of Ga, with 6 O at 2.01 to 2.17 Å. One Li lies on a 4-fold site of Ga, with 4 O at 1.82 to 1.93 Å. Those two atoms are 3.33 Å apart. Its largest moments, in μB, are 0.93 on O, 0.87 on O and 0.82 on O.", "energy_eV": {"HSE06": -8362.859}, "of_which_Kumagai_Oba_correction_eV": 0.663, "nearest_atoms": ["Hf 0.69 0.75 -1.32", "Li -0.69 -0.75 1.32", "O 0.63 -0.79 0.06", "O -1.81 -2.26 1.03", "O -0.45 -0.72 3.20", "O -1.81 0.81 1.09", "O 1.00 -0.83 -2.54", "O 1.01 2.39 -2.49", "O -1.36 0.79 -1.46", "O 2.66 0.83 -0.61", "O 0.52 2.32 0.16"], "next_state_found": {"method": "HSE06", "higher_by_eV": {"HSE06": 0.01}, "net_spin_μB": 1, "structure": "One Hf lies on a 6-fold site of Ga, with 6 O at 2.01 to 2.17 Å. One Li lies on a 4-fold site of Ga, with 4 O at 1.82 to 1.93 Å. Those two atoms are 3.33 Å apart. Its largest moments, in μB, are 0.92 on O, 0.87 on O and -0.82 on O. With opposed moments it may be a broken-symmetry stand-in, in which case the true spin state and the gaps to other spins may differ."}}, {"method": "HSE06", "charge": 1, "stable_for_fermi_levels_eV": [0.66, 0.85], "net_spin_μB": 2, "structure": "One Hf lies on a 6-fold site of Ga, with 6 O at 2.03 to 2.15 Å. One Li lies on a 4-fold site of Ga, with 4 O at 1.81 to 1.94 Å. Those two atoms are 3.27 Å apart. Its largest moments, in μB, are 0.92 on O and 0.84 on O.", "energy_eV": {"HSE06": -8362.199}, "of_which_Kumagai_Oba_correction_eV": 0.186, "nearest_atoms": ["Hf 0.71 0.71 -1.29", "Li -0.71 -0.71 1.29", "O -1.77 0.75 1.08", "O 0.68 -0.84 0.06", "O -1.75 -2.31 1.03", "O -0.38 -0.77 3.20", "O -1.28 0.75 -1.66", "O 1.08 -0.85 -2.54", "O 1.09 2.33 -2.50", "O 2.72 0.79 -0.61", "O 0.57 2.29 0.16"], "next_state_found": {"method": "HSE06", "higher_by_eV": {"HSE06": 0.16}, "net_spin_μB": 2, "structure": "One Hf lies on a 6-fold site of Ga, with 6 O at 1.94 to 2.23 Å. One Li lies on a 6-fold site of Ga, with 6 O at 1.96 to 2.16 Å. Those two atoms are 2.98 Å apart. Its largest moments, in μB, are 0.91 on O and 0.78 on O."}}, {"method": "HSE06", "charge": 0, "stable_for_fermi_levels_eV": [0.85, 1.15], "net_spin_μB": 1, "structure": "One Hf lies on a 6-fold site of Ga, with 6 O at 1.93 to 2.24 Å. One Li lies on a 6-fold site of Ga, with 6 O at 1.98 to 2.15 Å. Those two atoms are 2.97 Å apart. Its largest moments, in μB, are 0.89 on O.", "energy_eV": {"HSE06": -8361.345}, "of_which_Kumagai_Oba_correction_eV": 0, "nearest_atoms": ["Hf 0.00 1.48 -0.08", "Li 0.00 -1.48 0.08", "O 0.45 0.08 -1.33", "O -1.91 -1.47 -0.42", "O -2.02 1.56 -0.40", "O -0.13 0.14 1.48", "O 0.33 3.17 -1.23", "O 1.96 -1.46 0.74", "O -0.14 -3.12 1.41", "O 1.98 1.61 0.65", "O 0.35 -3.08 -1.28", "O -0.16 3.16 1.40"], "next_state_found": {"method": "HSE06", "higher_by_eV": {"HSE06": 0.13}, "net_spin_μB": 1, "structure": "One Hf lies on a 6-fold site of Ga, with 6 O at 1.93 to 2.24 Å. One Li lies on a 6-fold site of Ga, with 6 O at 1.91 to 2.36 Å. Those two atoms are 3.07 Å apart. Its largest moments, in μB, are 0.80 on O."}}, {"method": "HSE06", "charge": -1, "stable_for_fermi_levels_eV": [1.15, 4.18], "net_spin_μB": 0, "structure": "One Hf lies on a 6-fold site of Ga, with 6 O at 1.93 to 2.25 Å. One Li lies on a 6-fold site of Ga, with 6 O at 1.94 to 2.39 Å. Those two atoms are 3.06 Å apart.", "energy_eV": {"HSE06": -8360.195}, "of_which_Kumagai_Oba_correction_eV": 0.089, "nearest_atoms": ["Hf -0.01 1.53 0.01", "Li 0.01 -1.53 -0.01", "O 0.46 0.15 -1.26", "O 0.47 -3.03 -1.15", "O -1.95 -1.37 -0.31", "O -2.03 1.64 -0.32", "O -0.14 0.24 1.59", "O 0.32 3.23 -1.15", "O 1.97 1.69 0.73", "O 1.95 -1.38 0.85", "O -0.14 -3.05 1.51", "O -0.16 3.22 1.48"], "next_state_found": {"method": "HSE06", "higher_by_eV": {"HSE06": 0.22}, "net_spin_μB": 0, "structure": "One Hf lies on a 6-fold site of Ga, with 6 O at 2.02 to 2.16 Å. One Li lies on a 6-fold site of Ga, with 6 O at 1.94 to 2.41 Å. Those two atoms are 3.20 Å apart."}}], "search": {"charges_tried": [-3, -2, -1, 0, 1, 2, 3], "r2SCAN_relaxations_in_the_small_cell": 439, "r2SCAN_relaxations_in_the_main_cell": 38, "HSE06_relaxations": 14}, "host_crystal": {"lattice": "relaxed in r²SCAN", "primitive_cell_Å": ["0.0000 3.0389 0.0000", "-1.3883 0.0000 5.6397", "6.1273 -1.5195 0.0024"], "atoms_Å": ["Ga 0.7000 0.0000 1.6630", "Ga 4.0390 1.5195 3.9792", "Ga 3.9246 0.0000 1.0480", "Ga 0.8144 1.5195 4.5941", "O 1.1667 0.0000 3.4363", "O 3.5723 1.5195 2.2059", "O 2.0360 0.0000 0.3591", "O 2.7030 1.5195 5.2830", "O 5.0319 0.0000 4.2674", "O -0.2929 1.5195 1.3748"], "static_permittivity_in_r2SCAN_xx_yy_zz": [10.2, 10.4, 12.2], "supercells": {"small": {"atoms": 80, "nearest_image_Å": 9.5}, "main": {"atoms": 170, "nearest_image_Å": 12.6, "matrix": [[-2, -2, -1], [-4, 1, 0], [1, -1, -2]], "k_point": [0.23, -0.188, -0.083]}, "large": {"atoms": 340, "nearest_image_Å": 16.3}}}, "notes_on_the_results": {"notes_with_values_in_HSE06_unless_they_name_another_method": ["Hf_Ga–Li_Ga(+2) has another spin within 0.1 eV, so its spin is undecided.", "Li_Ga(+1) has another spin within 0.1 eV, so its spin is undecided.", "Li_Ga(+2) has a state in which atoms of the host have joined or left their sites to take the further holes, which isn't counted. It would lie under the less positive charges for a Fermi level below 1.05 eV.", "In HSE06 the host traps a hole by itself, 0.24 eV from the band's edge, so a further one that a defect holds no more than 0.05 eV deeper isn't counted."]}, "run_times": ["search of many r²SCAN relaxations, four at a time, in the small cell, 11 runs (80 atoms): 868 to 1,739 s each on 16 vCPUs (AMD EPYC).", "r²SCAN relaxation, in the main cell, 39 runs: 52 to 518 s each on 8 vCPUs (AMD EPYC, Intel Xeon).", "HSE06 band edges, in the primitive cell (10 atoms): 16 s on 32 vCPUs (AMD EPYC).", "r²SCAN band edges, in the primitive cell, 2 runs (10 atoms): 4 to 44 s each on 32 vCPUs (AMD EPYC).", "HSE06 relaxation, in the main cell, 15 runs: 7 to 22 s each on one H100.", "r²SCAN relaxation, in the large cell: 58 s on 32 vCPUs (AMD EPYC).", "r²SCAN relaxation, in the large cell, 4 runs: 7 to 13 s each on one H100.", "PBE0 relaxation, in the main cell, 5 runs: 6 to 11 s each on one H100.", "PBE0 band edges, in the primitive cell (10 atoms): 13 s on 32 vCPUs (AMD EPYC)."]}